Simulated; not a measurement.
{"formula": "SrAu3Sc4O12", "space_group": "Im-3", "property": "band gap", "method": {"name": "HSE06, without phonons or spin–orbit coupling", "program": "dft", "known_error": "In our tests HSE06 and r²SCAN disagreed on which magnets are half-metals, as on Co₂MnSi and Co₂FeSi, and we have no test of one spin's gap against measurement."}, "notes": ["HSE06 exaggerates a metal's splitting of the spins, and can make a half-metal of one that really has no such gap, or no moments.", "The calculation keeps the crystal's symmetry, so it could miss a gap that needs orbitals or charges to order, or atoms to pair.", "The remaining notes are on the crystal's structure and ground state.", "Without a U, r²SCAN can turn an insulating oxide or halide with moments into a metal.", "r²SCAN can give a metal moments that are too large, or that the real one lacks, and can choose the wrong order."], "caution": "The crystal's structure or ground state is in some doubt; see the notes after the results.", "values": {"band_gap_eV": 0.0, "gap_of_one_spin_eV": 3.66}, "structure": {"cell": {"a": 7.852}, "sites": [["Sr", "2a", 0, 0, 0], ["Au", "6b", 0, 0.5, 0.5], ["Sc", "8c", 0.25, 0.25, 0.25], ["O", "24g", 0, 0.1691, 0.3085]], "relaxed_in": "r²SCAN", "starting_structure": "a calculated one from the Alexandria database"}, "ground_state": {"method": "r²SCAN", "program": "dft", "energy_above_hull_meV_per_atom": 63, "band_gap_eV": 0.0, "band_gap_with_spin_orbit_eV": 0.0, "magnetic_order": "ferromagnetic", "kind_of_order_is_decided_in_this_method": false}, "notes_on_the_results": {"notes": ["It is a half-metal in HSE06: the majority spin has a gap of 3.66 eV, with the Fermi level about 0.4 eV above the gap's lower edge.", "In r²SCAN it is a half-metal too.", "The remaining notes are on the crystal's structure and ground state.", "The magnetic order is undecided, since a rougher run with opposed spins, which are slight within the atomic spheres, ended near or below parallel spins and wasn't followed up.", "The ground state's Fermi level lies about 0.2 eV below a gap of about 2.1 eV, with 1 hole between them for every 20 atoms. A functional without exact exchange, or a high symmetry, can spread out a carrier that the real crystal traps."]}, "run_times": {"this_property": ["HSE06 single point with band energies (20 atoms, 4×4×4 k-mesh, bands at 5 k-points, spin-polarised): 2.5 min on 16 vCPUs (Intel Xeon)."]}}